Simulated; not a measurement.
{"formula": "Zn2PN3", "space_group": "Cmc2_1", "property": "the gap and the moments in a hybrid functional", "method": {"name": "a hybrid functional, starting from the crystal as relaxed in r²SCAN", "program": "dft", "settings": {"hybrid": "B3LYP"}, "run_in": "B3LYP", "as_run": ["The DFT code calculated the crystal as relaxed in r²SCAN, with no atom moved, in B3LYP, which has 20% exact exchange at every range, with parameters fitted to molecules."], "in_general": "Bands and any moments are made self-consistent in the hybrid from the ground state's magnetic order, with atoms held and without spin–orbit coupling. The less a crystal screens, the more exact exchange it needs. In our tests against 125 nonmagnetic solids' measured gaps, HSE06 was mostly nearer where PBE0 gave under 5 eV, which averaged 0.5 too wide. PBE0 was nearer above. Beyond 6.5 eV both fell short. The DFT code gives the levels and the moments, and our own scripts find the band edges among them."}, "notes": ["The DFT code calculated the crystal as relaxed in r²SCAN, with no atom moved, in B3LYP, which has 20% exact exchange at every range, with parameters fitted to molecules."], "values": {"band_gap_by_B3LYP_in_eV": 4.61}, "structure": {"cell": {"a": 9.329, "b": 5.448, "c": 4.931}, "sites": [["Zn", "8b", 0.165, 0.1593, 0], ["P", "4a", 0, 0.3401, 0.4871], ["N", "4a", 0, 0.3811, 0.8335], ["N", "8b", 0.1445, 0.1958, 0.4043]], "relaxed_in": "r²SCAN", "starting_structure": "a calculated one from the Materials Project"}, "notes_on_the_results": {"notes": ["Band gap (B3LYP): 4.61 eV, indirect, from a point near k = (0, 0.67, 0) to Γ. The least direct gap is 5.40 eV, at Γ. r²SCAN's own gap is 3.12 eV, and its least direct gap is 3.85 eV. Here k is in the reciprocal axes of the conventional cell."]}, "run_times": {"this_calculation": ["B3LYP single point (12 atoms, 48 k-points): 8 s on 16 vCPUs (AMD EPYC)."]}}